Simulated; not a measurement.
{"formula": "Rb4CaBr6", "space_group": "R-3c", "property": "surface energy and band edges", "of": {"face": "(1 1 -2 0)", "termination": "2 Rb, with 2 Br at 0.13 Å beneath it as cut"}, "method": {"name": "r²SCAN+rVV10 on a slab, with HSE06 for the band edges that are marked so", "program": "dft", "known_error": "In our tests on ten faces, ionisation energies were on average 0.4 eV off in HSE06 and 0.8 in r²SCAN, and up to 1.1 and 1.7 too low (MgO), and seven faces' affinities 0.3 and 0.4 eV off on average, and up to 0.9 and 1.2; the surface energy is untested."}, "notes": ["The cut breaks 13.0 Rb–Br (3.50 to 3.65 Å) bonds per nm², for the two new faces together.", "The slab is bare and stoichiometric. A learned potential (PET-OMat) chose its cut and starting positions, from which r²SCAN+rVV10 relaxed it, with its middle held. A reconstruction may have been missed.", "The remaining notes are on the crystal's structure and ground state.", "The gap of a halide in r²SCAN+rVV10 is typically 25 to 35% too narrow, by our tests."], "structure": {"cell": {"a": 13.056, "c": 16.322}, "sites": [["Rb", "6a", 0, 0, 0.25], ["Rb", "18e", 0.3762, 0, 0.25], ["Ca", "6b", 0, 0, 0], ["Br", "36f", 0.0306, 0.1936, 0.3975]], "relaxed_in": "r²SCAN+rVV10", "starting_structure": "a calculated one from the Materials Cloud three-dimensional crystals database, as copied in the data set Massive Atomic Diversity", "slab": {"atoms": 66, "thickness_A": 19.6, "surface_cell": {"a": 9.3, "b": 13.24, "gamma": 88.9}}}, "values": {"surface_energy_J_per_m2": 0.21, "ionisation_energy_eV": 6.09, "electron_affinity_eV": 1.18, "ionisation_energy_hse06_eV": 6.56, "electron_affinity_hse06_eV": 1.01, "gap_at_face_eV": 4.91, "tensile_surface_stress_averaged_over_directions_N_per_m": 0.0, "outer_atoms_move_out_from_slab_middle_A": {"Rb": -0.23}}, "ground_state": {"method": "r²SCAN+rVV10", "program": "dft", "energy_above_hull_meV_per_atom": 0, "magnetic_order": "none"}, "run_times": {"this_property": ["The learned potential PET-OMat, first guess at the structure, which DFT may not use (22 atoms): 11 s on 4 vCPUs (AMD EPYC).", "The learned potential PET-OMat, screening and relaxations of candidate slabs, 4 runs: from 2.0 min (at most 128 atoms, 1 face) to 5.6 min (at most 128 atoms, 13 faces) on 16 vCPUs, summing to 13 min.", "r²SCAN+rVV10 relaxation in a fixed cell, 8 runs (4 k-points, cell with vacuum): from 17 s (44 atoms, 4 steps) to 70 s (44 atoms, 5 steps) on 16 vCPUs, summing to 7.2 min.", "r²SCAN+rVV10 single point, 14 runs (cell with vacuum): from 13 s (44 atoms, 2 k-points) to 2.8 min (66 atoms, 9 k-points) on 16 vCPUs, summing to 12 min.", "r²SCAN+rVV10 single point, 3 runs (22 atoms): from 14 s to 33 s (both of those: 24 k-points) on 4 vCPUs, summing to 66 s.", "r²SCAN+rVV10 single point with band energies, 4 runs (66 atoms, bands at 14 k-points, cell with vacuum): from 94 s (6 k-points) to 4.1 min (9 k-points) on 16 vCPUs, summing to 9.8 min.", "r²SCAN+rVV10 single point with band energies, 2 runs (22 atoms, bands at 1 k-point): 16 s (2×2×2 k-mesh) and 23 s (3×3×3 k-mesh) on 4 vCPUs (Intel Xeon).", "HSE06 single point with band energies (22 atoms, 2×2×2 k-mesh, bands at 1 k-point): 16 s on 32 vCPUs (AMD EPYC).", "HSE06 single point, 4 runs (44 atoms, cell with vacuum): from 30 s (2 k-points) to 1.9 min (4 k-points) on 16 vCPUs, summing to 5.2 min.", "Together these used 13 vCPU-hours.", "These runs were for 4 cuts of its faces together."]}}